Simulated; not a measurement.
{"formula": "LaInTe2", "space_group": "R3m", "property": "spin–orbit splittings at the band edges", "method": {"name": "r²SCAN with spin–orbit coupling", "program": "dft", "known_error": "In our tests on 11 semiconductors with no atom heavier than tellurium, r²SCAN's split-off energies were typically 5% under the measured ones (in Carrier and Wei, arXiv:cond-mat/0403409), while its gaps are usually too narrow, and its spin splittings have had only one test against measurement (Sakano et al., arXiv:1205.3005)."}, "notes": ["The bands, and so the gap, were made self-consistent with spin–orbit coupling, with no atom moved.", "Coordinates of k are in the reciprocal axes of the conventional cell.", "The remaining notes are on the crystal's structure and ground state.", "The crystal lies 148 meV per atom above another structure of this formula, one from Alexandria in space group Amm2.", "Without spin–orbit coupling, a narrow gap in r²SCAN+rVV10 of a compound of Sb, Te, Hg or Tl can be too wide as well as too narrow."], "structure": {"cell": {"a": 4.582, "c": 24.551}, "sites": [["La", "3a", 0, 0, 0], ["In", "3a", 0, 0, 0.1697], ["Te", "3a", 0, 0, 0.4072], ["Te", "3a", 0, 0, 0.5898]], "relaxed_in": "r²SCAN+rVV10", "starting_structure": "a calculated one from the Alexandria database"}, "values": {"r²SCAN_gap_without_the_coupling_eV": 0.69, "r²SCAN_gap_with_the_coupling_eV": 0.62, "valence_top_at": "zone-boundary point k = (0, 0, 1.5)", "conduction_bottom_at": "zone-boundary point k = (0, 0.5, 1)", "valence_spin_splitting_meV": 0, "valence_spin_splitting_coefficient_α_eV_Å": 0.16, "conduction_spin_splitting_meV": 0, "conduction_spin_splitting_coefficient_α_eV_Å": 0.11}, "ground_state": {"method": "r²SCAN+rVV10", "program": "dft", "energy_above_hull_meV_per_atom": 148, "magnetic_order": "none"}, "notes_on_the_results": {"notes": ["Without the coupling, neither edge is a threefold level that lies clear of the other bands, so no split-off energy is given.", "Spins at the valence edge: the band's two branches lie within 1 meV of each other. Near the zone-boundary point k = (0, 0, 1.5) they part by 2αk, with a linear coefficient α of 0.16 eV Å across [0 0 1] and next to nothing along it. The spins circle round the point at right angles to k, in Rashba's pattern. Their component along any one axis makes up at most 50% of their squared length, with each direction of k weighted by its splitting squared. Rashba's pattern makes up 100% of the spins' squared length, with the same weights.", "Spins at the conduction edge: the band's two branches lie within 1 meV of each other. Near the zone-boundary point k = (0, 0.5, 1) they part by 2αk, with a linear coefficient α of 0.11 eV Å roughly along [1 3 −1], 0.07 along [1 0 0], and next to nothing at right angles to both. The spins mix Rashba's pattern with Dresselhaus's. Their component along any one axis makes up at most 74% of their squared length, with each direction of k weighted by its splitting squared. The points that are equivalent to it, or nearly, have other axes, and over them all the share is 46%. Rashba's pattern makes up 50% of the spins' squared length, with the same weights."]}, "run_times": {"this_property": ["r²SCAN single point, 2 runs (4 atoms): 5 s (64 k-points) and 7 s (256 k-points) on 4 vCPUs (AMD EPYC).", "r²SCAN single point with band energies, 3 runs (4 atoms, 196 k-points): from 7 s (bands at 8 k-points) to 12 s (bands at 98 k-points) on 4 vCPUs (AMD EPYC), summing to 26 s.", "r²SCAN+SOC single point with band energies (4 atoms, 108 k-points, with a search for the band edges over many further k-points): 11 s on 16 vCPUs (AMD EPYC).", "Together these used 5.5 vCPU-minutes."]}}